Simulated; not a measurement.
{"formula": "ZrIrAl", "space_group": "Amm2", "property": "plasma frequency and Fermi velocity", "method": {"name": "r²SCAN", "program": "The DFT code and BoltzTraP2 26.3.1", "known_error": "In our tests on 28 metals, its plasma frequencies missed the measured ones by 13% in the median and were mostly too high, most of all in the magnets Fe and FeSn, at 1.7 and 2.6 times the measured."}, "notes": ["BoltzTraP2 interpolated the bands from 464 irreducible k-points. The sums over the Fermi surface are at 300 K, without spin–orbit coupling. The plasma frequency is Drude's, unscreened. All electrons are taken to have one mean free path λ, which isn't calculated. Correlations that make electrons heavier are left out."], "caution": "The crystal's structure or ground state is in some doubt; see the notes after the results.", "values": {"plasma_frequency_eV": 2.81, "rms_fermi_velocity_1e5_m_per_s": 2.9, "resistivity_times_mean_free_path_1e-16_ohm_m2": 19.7, "lowest_plasma_frequency_eV": 2.55, "highest_plasma_frequency_eV": 3.13, "resistivity_times_mean_free_path_along_best_axis_1e-16_ohm_m2": 16.7, "resistivity_times_mean_free_path_along_worst_axis_1e-16_ohm_m2": 21.9}, "structure": {"cell": {"a": 8.22, "b": 5.362, "c": 9.195}, "sites": [["Zr", "4c", 0.1773, 0, 0], ["Zr", "4c", 0.2905, 0, 0.3359], ["Ir", "2a", 0, 0, 0.5046], ["Ir", "2b", 0.5, 0, 0.8411], ["Ir", "4d", 0, 0.2471, 0.255], ["Al", "4c", 0.2454, 0, 0.6769], ["Al", "4e", 0.5, 0.2422, 0.0838]], "relaxed_in": "r²SCAN", "starting_structure": "a calculated one from the Materials Project"}, "ground_state": {"method": "r²SCAN", "program": "dft", "energy_above_hull_meV_per_atom": 125, "magnetic_order": "none"}, "notes_on_the_results": {"notes": ["The plasma frequency is 3.13 eV along c, 2.73 along b and 2.55 along a, with a root mean square of 2.81. On their own k-mesh, these sums have 0.61 states per eV and atom at the Fermi level.", "The resistivity times λ is 16.7 × 10⁻¹⁶ Ω m² along c, 21.6 along b and 21.9 along a, with a harmonic mean of 19.7.", "The remaining notes are on the crystal's structure and ground state.", "The crystal lies 125 meV per atom above another structure of this formula, one from Alexandria in space group Pnma."]}, "run_times": {"this_property": ["r²SCAN single point with band energies, 5 runs (12 atoms, 240 k-points): from 15 s (bands at 78 k-points) to 52 s (bands at 320 k-points) on 16 vCPUs, summing to 2.7 min.", "BoltzTraP2, band interpolation and Boltzmann transport, 3 runs (12 atoms, 7 bands): from 3 s (78 irreducible k-points) to 3 s (464 irreducible k-points) on 4 vCPUs (Intel Xeon), summing to 9 s.", "Together these used 43 vCPU-minutes."]}}